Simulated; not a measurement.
{"formula": "Tl2InP2S7", "space_group": "C2/m", "property": "refractive index and optical absorption", "method": {"name": "r²SCAN+rVV10 by independent particles, moved to HSE06's gap, without excitons, local fields, phonons or spin–orbit coupling", "program": "dft", "known_error": "In our tests on 54 crystals with direct gaps over 1.2 eV, it missed the refractive index measured below the gap by 3% on average, while Abbe numbers were about a quarter too high, and absorption near the edge was often only half the measured."}, "notes": ["Local fields, which are strong in a molecule or a molecular ion, would lower the index most along its bonds, and can halve the birefringence. If p, d or f levels of Tl form a band edge, spin–orbit coupling mixes them, which can brighten a weak or forbidden transition, though not one that parity forbids, and can shrink the spread between polarisations.", "The onsets share the error of HSE06's gap. In our tests on 150 semiconductors to which it gave 1 to 4 eV, HSE06 missed the measured gap by 0.3 eV on average, and was up to about 1 eV too narrow in ionic ones.", "Coordinates of k are in the reciprocal axes of the conventional cell.", "The remaining notes are on the crystal's structure and ground state.", "The gap in r²SCAN+rVV10 is typically 20 to 30% too narrow, by our tests."], "structure": {"cell": {"a": 13.88, "b": 10.687, "c": 8.488, "beta": 109.22}, "sites": [["Tl", "8j", 0.1705, 0.2023, 0.643], ["In", "4g", 0, 0.3106, 0], ["P", "4i", 0.0645, 0, 0.9444], ["P", "4i", 0.3937, 0, 0.6742], ["S", "4i", 0.0064, 0, 0.6958], ["S", "4i", 0.2753, 0, 0.4628], ["S", "4i", 0.3554, 0, 0.8944], ["S", "8j", 0.0216, 0.3391, 0.3074], ["S", "8j", 0.1492, 0.1553, 0.0415]], "relaxed_in": "r²SCAN+rVV10", "starting_structure": "a guess, made by putting other elements into another crystal's structure, and relaxing or resizing it with learned potentials"}, "values": {"refractive_index_at_long_wavelengths": 2.47, "electronic_permittivity": 6.09, "refractive_index_at_589_nm": 2.63, "refractive_index_at_589_nm_by_polarisation": {"at 15° from a": 2.54, "at 34° from c": 2.65, "along b": 2.7}, "birefringence_at_long_wavelengths": 0.132, "birefringence_at_589_nm": 0.161, "abbe_number": null, "onset_of_direct_absorption_at_1_per_μm_eV": 2.72, "onset_above_band_gap_eV": 0.1, "onset_of_direct_absorption_at_10_per_μm_eV": 3.51, "direct_absorption_at_589_nm_per_μm": 0, "efficiency_of_an_ideal_solar_cell_0.5_μm_thick_by_direct_absorption_percent": 7.4}, "ground_state": {"method": "r²SCAN+rVV10", "program": "dft", "energy_above_hull_meV_per_atom": 0, "magnetic_order": "none"}, "notes_on_the_results": {"notes": ["Every transition is moved up by 0.54 eV, which makes the least direct gap 2.69 eV, as in HSE06. The band gap in HSE06 is 2.61 eV, and without phonons nothing is absorbed between the two.", "The transition across r²SCAN+rVV10's least direct gap, at a point near k = (0.67, 0, 0.07), is weak: its Kane energy 2|p|²/m is 0.31 eV, as a mean over polarisations. The first transition at that point whose mean Kane energy is 1 eV or more lies 1.29 eV higher.", "Some polarisation reaches 1 per μm at 2.69 eV, and at 3.04 eV all of them do, a spread of 0.35 eV. The first polarisation lies along b and the last at 18° from c, 90° apart.", "Up to 10 eV, the mean ε₂, smoothed by 0.1 eV, has a peak of 9.4 at 5.6 eV.", "The mean index rises by 0.1536 from 656 to 486 nm, for an Abbe number of 10.6, which doesn't count, since the crystal absorbs at or near those wavelengths.", "Sunlight (AM1.5G) offers 4.9 mA/cm² above the band gap of 2.61 eV, of which a film 500 nm thick on a mirror, with no reflection at its front, absorbs 3.5 by direct transitions. With only the radiative loss of a perfect absorber with that gap, a film's efficiency would be 7.4%."]}, "run_times": {"this_property": ["HSE06 single point with band energies (24 atoms, 18 k-points, bands at 7 k-points): 52 s on 32 vCPUs (Intel Xeon).", "r²SCAN+rVV10 single point with independent-particle optics (24 atoms, 30 k-points, 15-point k-mesh for the optics, 199 bands, k·p interpolation between the k-points): 20 s on 16 vCPUs (AMD EPYC).", "r²SCAN+rVV10 single point with independent-particle optics (24 atoms, 30 k-points, 1 k-point for the optics, 42 empty bands): 15 s on 16 vCPUs (AMD EPYC).", "Together these used 37 vCPU-minutes."]}}